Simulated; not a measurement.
{"formula": "Bi3SbSe3", "space_group": "P2_1/m", "property": "surface energy and band edges", "of": {"face": "(0 0 1)", "termination": "BiSe2, with 2 Bi at 2.77 Å beneath it as cut"}, "method": {"name": "r²SCAN+rVV10 on a slab, with HSE06 for the band edges that are marked so", "program": "dft", "known_error": "In our tests on ten faces, ionisation energies were on average 0.4 eV off in HSE06 and 0.8 in r²SCAN, and up to 1.1 and 1.7 too low (MgO), and seven faces' affinities 0.3 and 0.4 eV off on average, and up to 0.9 and 1.2; the surface energy is untested."}, "notes": ["The cut breaks 5.4 Bi–Se (2.95 Å) bonds per nm², for the two new faces together.", "The slab is bare and stoichiometric. A learned potential (PET-OMat) chose its cut and starting positions, from which r²SCAN+rVV10 relaxed it, with its middle held. A reconstruction may have been missed.", "The remaining notes are on the crystal's structure and ground state.", "Without spin–orbit coupling, the gap in r²SCAN+rVV10 of a compound of Pb, Bi or Po can be far wider than the real one, as it is in PbTe and Bi₂Te₃.", "With spin–orbit coupling a gap in r²SCAN+rVV10 is usually too narrow, so it needn't be nearer the real one than the gap without."], "caution": "Some of these results are doubtful; see the notes after them.", "values": {"surface_energy_J_per_m2": 0.24, "ionisation_energy_eV": 5.08, "electron_affinity_eV": 4.53, "ionisation_energy_hse06_eV": 5.14, "electron_affinity_hse06_eV": 4.45, "gap_at_face_eV": 0.55, "tensile_surface_stress_averaged_over_directions_N_per_m": -0.1, "outer_atoms_move_out_from_slab_middle_A": {"Se": {"least": -0.06, "greatest": 0.06}, "Bi": -0.06}}, "structure": {"cell": {"a": 8.706, "b": 4.248, "c": 12.115, "beta": 91.63}, "sites": [["Bi", "2e", 0.0985, 0.25, 0.1468], ["Bi", "2e", 0.617, 0.25, 0.1476], ["Bi", "2e", 0.641, 0.25, 0.6222], ["Sb", "2e", 0.6247, 0.25, 0.881], ["Se", "2e", 0.1191, 0.25, 0.876], ["Se", "2e", 0.1266, 0.25, 0.3716], ["Se", "2e", 0.6016, 0.25, 0.3794]], "relaxed_in": "r²SCAN+rVV10", "starting_structure": "a calculated one from the Alexandria database", "slab": {"atoms": 28, "thickness_A": 24.2, "surface_cell": {"a": 4.25, "b": 8.71, "gamma": 90.0}}}, "ground_state": {"method": "r²SCAN+rVV10", "program": "dft", "energy_above_hull_meV_per_atom": 80, "magnetic_order": "none"}, "notes_on_the_results": {"notes": ["The values leave out spin–orbit coupling, which takes the crystal's gap from 0.55 to 0.00 eV, and can move both band edges. If it inverts the bands, the real face may have states that cross the gap.", "Another cut of this face gives 0.36 J/m²."]}, "run_times": {"this_property": ["The learned potential PET-OMat, first guess at the structure, which DFT may not use (14 atoms): 11 s on 4 vCPUs (Intel Xeon).", "The learned potential PET-OMat, screening and relaxations of candidate slabs, 3 runs (at most 128 atoms): from 59 s (1 face) to 5.0 min (14 faces) on 16 vCPUs, summing to 7.0 min.", "r²SCAN+rVV10 relaxation in a fixed cell, 2 runs (cell with vacuum): 22 s (14 atoms, 18 k-points, 7 steps) and 3.2 min (28 atoms, 12 k-points, 8 steps) on 4 vCPUs.", "r²SCAN+rVV10 relaxation in a fixed cell, 5 runs (cell with vacuum): from 28 s (14 atoms, 18 k-points, 13 steps) to 1.9 min (28 atoms, 12 k-points, 12 steps) on 16 vCPUs (Intel Xeon), summing to 6.3 min.", "r²SCAN+rVV10 single point, 6 runs: from 11 s (14 atoms, 8 k-points, cell with vacuum) to 68 s (28 atoms, 14 k-points, cell with vacuum) on 4 vCPUs (Intel Xeon), summing to 3.2 min.", "r²SCAN+rVV10 single point, 7 runs: from 15 s (14 atoms, 28 k-points, cell with vacuum) to 57 s (42 atoms, 14 k-points, cell with vacuum) on 16 vCPUs (Intel Xeon), summing to 3.6 min.", "r²SCAN+rVV10 single point with band energies, 3 runs (cell with vacuum): from 42 s (28 atoms, 28 k-points, bands at 26 k-points) to 81 s (42 atoms, 14 k-points, bands at 21 k-points) on 16 vCPUs (Intel Xeon), summing to 2.9 min.", "r²SCAN+rVV10 single point with band energies, 2 runs (14 atoms, 48 k-points, bands at 1 k-point): 22 to 23 s each on 4 vCPUs (Intel Xeon).", "HSE06 single point with band energies (14 atoms, 48 k-points, bands at 7 k-points): 56 s on 32 vCPUs (Intel Xeon).", "HSE06 single point, 3 runs (8 k-points, cell with vacuum): from 31 s (14 atoms) to 2.7 min (28 atoms) on 16 vCPUs, summing to 4.2 min.", "Together these used 7.4 vCPU-hours.", "These runs were for 4 cuts of its faces together."]}}